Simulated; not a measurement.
{"formula": "CaPd2F6", "space_group": "C2/c", "property": "Seebeck coefficient against doping and temperature", "of": {"carriers": "electrons"}, "method": {"name": "Boltzmann equation at a constant relaxation time, on HSE06's bands with spin–orbit coupling, as our own script fitted them to its levels and r²SCAN's", "program": "The DFT code and BoltzTraP2 26.3.1", "known_error": "In our tests on 16 doped crystals with gaps under 1 eV in r²SCAN, it missed 66 measured coefficients by 20 μV/K in the median, and nine in ten by under 70."}, "notes": ["BoltzTraP2 interpolated the bands from 185 k-points that symmetry leaves distinct, and misses further points near the edges by about 1 meV.", "Each mass is that of one parabolic band with as many electrons and the same conductivity or Seebeck coefficient.", "The values without an axis are for grains of all orientations side by side. In so low a symmetry the axes are the conductivity's principal ones, which are found anew at each doping and temperature.", "While one sign of carrier conducts, the coefficient depends on how the relaxation time changes with energy, and not on its length. The second set of values has scattering in proportion to the density of states, which in doped crystals missed measurements by more, nearly always falling short, and sometimes had the wrong sign.", "Doping only moves the Fermi level in the static crystal's bands, which is crude at 10²¹ per cm³. Phonon drag and polarons are left out, and whether the crystal can be so doped or so heated isn't calculated."], "caution": "Some of these results are doubtful; see the notes after them.", "values": {"net_doping_per_cm3": [1e+18, 1e+19, 1e+20, 1e+21], "seebeck_coefficient_microvolt_per_K": {"300 K": [-688, -490, -294, -116], "600 K": [-762, -563, -366, -172], "900 K": [-797, -598, -400, -203]}, "seebeck_coefficient_with_scattering_by_density_of_states_microvolt_per_K": {"300 K": [-639, -441, -249, -97], "600 K": [-731, -532, -336, -150], "900 K": [-773, -575, -377, -183]}, "seebeck_coefficient_by_axis_microvolt_per_K": {"best conducting": {"300 K": [-694, -496, -300, -121], "600 K": [-768, -569, -371, -177], "900 K": [-803, -604, -406, -208]}, "second": {"300 K": [-643, -445, -248, -112], "600 K": [-758, -559, -361, -163], "900 K": [-781, -582, -383, -182]}, "third": {"300 K": [-695, -497, -300, -61], "600 K": [-704, -505, -307, -112], "900 K": [-739, -540, -342, -145]}}, "conductivity_over_relaxation_time_1e18_per_ohm_m_s": {"300 K": [0.0093, 0.093, 0.92, 8.8], "600 K": [0.0086, 0.086, 0.85, 8.2], "900 K": [0.0078, 0.078, 0.78, 7.5]}, "conductivity_over_relaxation_time_by_axis_1e18_per_ohm_m_s": {"best conducting": {"300 K": [0.022, 0.22, 2.2, 22], "600 K": [0.021, 0.21, 2.1, 21], "900 K": [0.02, 0.2, 2.0, 19]}, "second": {"300 K": [0.0033, 0.033, 0.32, 2.8], "600 K": [0.0026, 0.026, 0.26, 2.5], "900 K": [0.0023, 0.023, 0.23, 2.1]}, "third": {"300 K": [0.0028, 0.028, 0.28, 2.0], "600 K": [0.002, 0.02, 0.19, 1.5], "900 K": [0.0014, 0.014, 0.14, 1.1]}}, "fermi_level_above_the_conduction_band_bottom_eV": {"300 K": [-0.14, -0.08, -0.02, 0.07], "600 K": [-0.34, -0.22, -0.1, 0.04], "900 K": [-0.55, -0.38, -0.19, 0.0]}, "conductivity_mass_in_electron_masses": {"300 K": [3.0, 3.0, 3.1, 3.2], "600 K": [3.3, 3.3, 3.3, 3.4], "900 K": [3.6, 3.6, 3.6, 3.8]}, "seebeck_mass_in_electron_masses": {"300 K": [4.5, 4.5, 4.5, 4.3], "600 K": [4.0, 4.0, 4.0, 3.7], "900 K": [3.5, 3.5, 3.5, 3.3]}, "highest_power_factor_over_relaxation_time_1e10_W_per_m_K2_s": {"300 K": 13, "600 K": 24, "900 K": 31}, "doping_at_that_power_factor_per_cm3": {"300 K": 6e+20, "600 K": 1e+21, "900 K": 1e+21}, "seebeck_coefficient_at_that_power_factor_microvolt_per_K": {"300 K": -152, "600 K": -172, "900 K": -203}, "gap_of_these_bands_eV": 2.71}, "structure": {"cell": {"a": 12.084, "b": 6.606, "c": 6.889, "beta": 94.35}, "sites": [["Ca", "4e", 0, 0.159, 0.25], ["Pd", "8f", 0.2434, 0.4974, 0.4795], ["F", "8f", 0.0919, 0.4044, 0.4127], ["F", "8f", 0.097, 0.0721, 0.967], ["F", "8f", 0.2476, 0.3513, 0.7327]], "relaxed_in": "r²SCAN", "starting_structure": "a calculated one from the Alexandria database"}, "ground_state": {"method": "r²SCAN", "program": "dft", "energy_above_hull_meV_per_atom": 107, "magnetic_order": "none"}, "notes_on_the_results": {"notes": ["The bands are r²SCAN's, corrected by a fit to HSE06's own levels at 38 k-points. Near the edges the fit misses a point that is left out of it by about 2 meV, on average.", "The bands have a gap of 2.71 eV, against a gap of 0.97 eV in r²SCAN with spin–orbit coupling.", "Within 0.3 eV of their bottom, the conduction bands have minima at Γ (one valley).", "The highest power factor is sought among the dopings of 10¹⁷ to 10²¹ per cm³ that give the coefficient the carriers' own sign, and leave the Fermi level within 0.5 eV of the gap. At 600 and 900 K it is still rising at one of those limits.", "The remaining notes are on the crystal's structure and ground state.", "In our tests on compounds of Rh, Ir, Pd, Pt or Au with oxygen or a halogen, so narrow a gap in r²SCAN was typically 45 to 65% narrower than HSE06's, which may itself be too wide."]}, "run_times": {"this_property": ["r²SCAN+SOC single point with band energies, 5 runs (18 atoms, 72 k-points): from 32 s (bands at 8 k-points) to 61 s (bands at 76 k-points) on 16 vCPUs (Intel Xeon), summing to 4.0 min.", "Gaussian-process model of a hybrid's correction to the bands, 3 runs: 1 to 2 s each on 4 vCPUs (AMD EPYC), summing to 4 s.", "HSE06+SOC single point with band energies, 3 runs (18 atoms, 18 k-points, light settings): from 83 s (bands at 9 k-points) to 2.2 min (bands at 12 k-points) on 32 vCPUs (Intel Xeon), summing to 5.4 min.", "BoltzTraP2, band interpolation and Boltzmann transport (18 atoms, 12 bands, 185 irreducible k-points): 4 s on 4 vCPUs (AMD EPYC).", "BoltzTraP2, band interpolation and search for valleys (18 atoms, 12 bands, 185 irreducible k-points): 2 s on 4 vCPUs (AMD EPYC).", "Together these used 3.9 vCPU-hours."]}}